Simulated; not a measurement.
{"formula": "TiMnSn", "space_group": "P6_3/mmc", "property": "plasma frequency and Fermi velocity", "method": {"name": "r²SCAN", "program": "The DFT code and BoltzTraP2 26.3.1", "known_error": "In our tests on 28 metals, its plasma frequencies missed the measured ones by 13% in the median and were mostly too high, most of all in the magnets Fe and FeSn, at 1.7 and 2.6 times the measured."}, "notes": ["BoltzTraP2 interpolated the bands from 168 irreducible k-points. The sums over the Fermi surface are at 300 K, without spin–orbit coupling. The plasma frequency is Drude's, unscreened. All electrons are taken to have one mean free path λ, which isn't calculated. Correlations that make electrons heavier are left out.", "These are the figures of the magnetic order that is given, and can change much with that order.", "The remaining notes are on the crystal's structure and ground state.", "r²SCAN can give a metal moments that are too large, or that the real one lacks, and can choose the wrong order.", "r²SCAN's large moments on Mn made several metals' volumes over 5% too large in our tests."], "values": {"plasma_frequency_eV": 4.23, "rms_fermi_velocity_1e5_m_per_s": 4.54, "resistivity_times_mean_free_path_1e-16_ohm_m2": 13.7, "lowest_plasma_frequency_eV": 3.43, "highest_plasma_frequency_eV": 5.5, "resistivity_times_mean_free_path_along_best_axis_1e-16_ohm_m2": 9.52, "resistivity_times_mean_free_path_along_worst_axis_1e-16_ohm_m2": 17.7, "spin_polarisation_of_current_percent": 34}, "structure": {"cell": {"a": 4.601, "c": 5.775}, "sites": [["Ti", "2a", 0, 0, 0], ["Mn", "2c", "1/3", "2/3", 0.25], ["Sn", "2d", "1/3", "2/3", 0.75]], "relaxed_in": "r²SCAN", "starting_structure": "a calculated one from the Alexandria database"}, "ground_state": {"method": "r²SCAN", "program": "dft", "energy_above_hull_meV_per_atom": 0, "magnetic_order": "ferrimagnetic"}, "notes_on_the_results": {"notes": ["The plasma frequency is 3.43 eV in the ab plane and 5.50 along c, with a root mean square of 4.23.", "The resistivity times λ is 17.7 × 10⁻¹⁶ Ω m² in the ab plane and 9.52 along c, with a harmonic mean of 13.7.", "The mean plasma frequency is 3.47 eV for the majority spin and 2.43 eV for the minority spin, which add in squares. In these sums the two spins have 0.23 and 0.35 states per eV and atom, with root-mean-square velocities of 5.88 and 3.37 × 10⁵ m/s. With one relaxation time, the current's spin polarisation is 34%, in favour of the majority spin."]}, "run_times": {"this_property": ["r²SCAN single point with band energies (6 atoms, 1,089 k-points, bands at 70 k-points, spin-polarised): 29 s on 4 vCPUs (AMD EPYC).", "r²SCAN single point with band energies, 2 runs (6 atoms, 1,089 k-points, spin-polarised): 15 s (bands at 320 k-points) and 26 s (bands at 168 k-points) on 16 vCPUs (Intel Xeon).", "BoltzTraP2, band interpolation and Boltzmann transport, 2 runs (6 atoms, 11 bands): 9 s (70 irreducible k-points) and 9 s (168 irreducible k-points) on 4 vCPUs (AMD EPYC).", "Together these used 14 vCPU-minutes."]}}